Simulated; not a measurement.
{"formula": "SrRuGa4", "space_group": "Pmma", "property": "relaxed structure and formation energy", "method": {"name": "r²SCAN", "program": "dft", "known_error": "On alloys and other crystals with few anions or none in our tests, it missed measured formation enthalpies by 0.05 eV per atom and volumes by 1.5% on average. Its competing phases and elements may have used any of our builds. Put on one zero, their energies agreed within 0.13 meV per atom in nine of ten, but about one magnetic run in fifty ended in another state."}, "notes": ["A learned potential took the relaxation's first steps, and DFT finished it. No distortion of lower symmetry was looked for, except any that an order of spins or orbitals brings, so the crystal may be unstable against one.", "The hull is built from a list of measured and predicted phases of these elements, in the same method. Most of those were relaxed by a learned potential and then loosely by DFT, which in a few left the potential's cell as it was.", "In our tests the cohesive energies of 22 transition metals missed by 0.4 eV per atom on average, and a compound carries its elements' errors in proportion.", "The states at the Fermi level are averaged over about 0.1 eV.", "A label such as Ga1 counts that element's sites, in the structure's order.", "The formation energy is relative to fcc Sr (ferromagnetic in r²SCAN, unlike the real metal; the moments lower that metal by about 8 meV per Sr atom), hcp Ru and α-Ga.", "Our list of phases has no other structure of this formula, so none was compared."], "structure": {"cell": {"a": 7.756, "b": 4.142, "c": 7.337}, "sites": [["Sr", "2e", 0.25, 0, 0.3783], ["Ru", "2e", 0.25, 0, 0.8142], ["Ga", "2a", 0, 0, 0], ["Ga", "2f", 0.25, 0.5, 0.0485], ["Ga", "4j", 0.0729, 0.5, 0.7056]], "relaxed_in": "r²SCAN", "before_relaxation": {"source": "a calculated one from the Alexandria database", "space_group": "Pmma", "cell": {"a": 7.874, "b": 4.149, "c": 7.376}, "sites": [["Sr", "2e", 0.25, 0, 0.379], ["Ru", "2e", 0.25, 0, 0.8132], ["Ga", "2a", 0, 0, 0], ["Ga", "2f", 0.25, 0.5, 0.05], ["Ga", "4j", 0.0709, 0.5, 0.7017]]}}, "values": {"formation_energy_eV_per_atom": -0.421, "energy_above_hull_meV_per_atom": 99, "cohesive_energy_eV_per_atom": 3.66, "band_gap_eV": 0.0, "states_at_fermi_level_per_eV_per_atom": 0.45, "unenhanced_sommerfeld_coefficient_mJ_per_K2_per_mol_of_atoms": 1.07, "density_g_per_cm3": 6.59, "volume_Å3_per_atom": 19.65, "magnetic_order": "none", "dimensions_of_bonding": 3, "is_polar": false, "nearest_neighbours_Å": {"Ru–Ga": 2.37, "Sr–Ga": 3.19}, "neighbours": {"Sr": "12 Ga at 3.19 to 3.46 Å and 1 Ru at 3.20 Å", "Ru": "8 Ga (2 at 2.37, 4 at 2.61 and 2 at 2.69 Å) and 1 Sr at 3.20 Å", "Ga1": "2 Ru at 2.37 Å (180° apart), 8 Ga (4 at 2.86 and 4 at 3.05 Å) and 2 Sr at 3.39 Å", "Ga2": "2 Ru at 2.69 Å, 8 Ga (4 at 2.86, 2 at 2.87 and 2 at 3.09 Å) and 2 Sr at 3.19 Å [distorted cuboctahedron]", "Ga3": "2 Ru at 2.61 Å, 6 Ga at 2.75 to 3.22 Å and 4 Sr (2 at 3.31 and 2 at 3.46 Å)"}, "lowest_mixture_of_other_formulas": [{"formula": "RuGa2", "space_group": "Fddd", "share_of_atoms": 0.5, "formation_energy_eV_per_atom": -0.439, "structure_is_from": "the Materials Project"}, {"formula": "SrGa2", "space_group": "P6/mmm", "share_of_atoms": 0.5, "formation_energy_eV_per_atom": -0.602, "structure_is_from": "the Materials Project"}], "energy_above_that_mixture_meV_per_atom": 99}, "notes_on_the_results": {"notes": ["No lower state came from starting with parallel or opposed spins."]}, "run_times": {"relaxation_and_ground_state": ["The learned potential PET-MAD, first guess at the structure, which DFT may not use (12 atoms): 14 s on 4 vCPUs (Intel Xeon).", "r²SCAN single point, 7 runs (12 atoms): from 12 s (160 k-points, light settings) to 68 s (160 k-points, spin-polarised, light settings) on 4 vCPUs, summing to 3.2 min.", "r²SCAN single point, 4 runs (24 atoms, spin-polarised, light settings): from 13 s (96 k-points) to 15 s (80 k-points) on 16 vCPUs (AMD EPYC), summing to 58 s.", "r²SCAN relaxation, 2 runs (12 atoms): 14 s (168 k-points, 7 steps) and 18 s (360 k-points, 6 steps) on 16 vCPUs.", "r²SCAN single point with band energies (12 atoms, 192 k-points, bands at 166 k-points): 8 s on 16 vCPUs (AMD EPYC).", "Together these used 40 vCPU-minutes."]}}